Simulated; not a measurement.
{"formula": "La3Ir7Cu2", "space_group": "R-3m", "property": "orbital make-up of the electronic states", "method": {"name": "r²SCAN, with Löwdin's projections of the states", "program": "our DFT code", "known_error": "In our tests on 61 crystals, our DFT code and VASP agreed within 0.05 eV on a centre and 1 point on a share nine times in ten, but another choice of orbitals often changes a share by 10 to 60% of itself, and typically moves a centre by 0.1 eV, or by 0.3 for an early metal's d and 0.7 for a metal's p."}, "notes": ["Our DFT code projects the states on free atoms' orbitals, made orthogonal by Löwdin's method, and our own script averages over energy, so counts and shares are approximate.", "A shell's centre is the mean energy of the middle 80% of its filled states, over all its element's atoms, and its marks are the means around their 10% and 90% points. Its count includes its share of the bonds, so a formally empty shell has one too.", "Energies are from the Fermi level, and states are counted down to −12 eV, or −17 for La 5d. A shell may have gaps between its marks, so its centre is a mean and needn't be a level. Weight in a distant band can pull a mark far out, and the centre too.", "Densities of states are of both spins, and are converged to about 5%, except beside narrow peaks and in dips. Those at the Fermi level are averaged over about 0.1 eV, so beside a steep edge they take in its tail.", "The rest of the states lies in shells that aren't named, such as most elements' outer s, or in no orbital, as between the atoms. Most metals' empty p shells aren't projected on, so their neighbours' counts and shares take in part of that weight.", "The d shell of La is wide enough to take in part of the neighbours' states, so its weight in the filled states and at the Fermi level can be too high.", "The f shell of La is empty in the free atom, so its count is mixed in from other states, and its weight in the filled states and at the Fermi level depends much on the projection.", "These states are calculated without spin–orbit coupling, which would split Ir 5d."], "values": {"filled_shells": {"La 5d": {"electrons_per_atom": 2.2, "centre_eV": -3.09, "lower_mark_eV": -5.8, "upper_mark_eV": -0.9}, "La 4f": {"electrons_per_atom": 0.3, "centre_eV": -1.99, "lower_mark_eV": -4.4, "upper_mark_eV": -0.4}, "Ir 5d": {"electrons_per_atom": 8.0, "centre_eV": -2.78, "lower_mark_eV": -5.0, "upper_mark_eV": -0.7}, "Cu 3d": {"electrons_per_atom": 9.6, "centre_eV": -3.11, "lower_mark_eV": -4.4, "upper_mark_eV": -1.7}}, "states_at_the_fermi_level_per_eV_per_atom": 0.6, "mean_states_per_eV_per_atom_in_ranges_from_the_fermi_level": {"−1.5 to 0 eV": 1.08, "−0.3 to 0 eV": 0.77, "0 to 0.3 eV": 0.48, "0 to 1.5 eV": 0.57}, "shares_at_the_fermi_level_percent": {"Ir 5d": 76, "La 5d": 9, "Cu 3d": 6, "La 4f": 2, "the rest": 8}, "states_at_the_fermi_level_per_eV_per_atom_of_its_element": {"La 5d": 0.21, "La 4f": 0.041, "Ir 5d": 0.77, "Cu 3d": 0.22}}, "structure": {"cell": {"a": 5.393, "c": 25.58}, "sites": [["La", "3a", 0, 0, 0], ["La", "6c", 0, 0, 0.14], ["Ir", "3b", 0, 0, 0.5], ["Ir", "18h", 0.1648, 0.8352, 0.2529], ["Cu", "6c", 0, 0, 0.3341]], "relaxed_in": "r²SCAN", "starting_structure": "a calculated one from the Alexandria database"}, "ground_state": {"method": "r²SCAN", "program": "our DFT code", "energy_above_hull_meV_per_atom": 0, "magnetic_order": "none"}, "notes_on_the_results": {"notes": ["Within 1.5 eV of the Fermi level the density of states, per eV and atom and averaged over about 0.1 eV, is highest (1.33) at −0.90 eV. Within 1.5 eV of the Fermi level it is lowest (0.36) at +0.30 eV."]}, "run_times": {"this_property": ["Our DFT code, r²SCAN single point with density of states (12 atoms, 8×8×8 k-mesh, 14×14×14 k-mesh for the density of states): 50 s on 16 vCPUs (AMD EPYC)."]}}